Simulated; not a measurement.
{"formula": "YCrF6", "space_group": "Fm-3m", "property": "magnetic ordering temperature, exchange couplings and magnons", "method": {"name": "r²SCAN+U (U = 1 eV on Cr) fit to collinear orders' energies, with a classical Monte Carlo", "program": "The DFT code and UppASD 6.0.2", "known_error": "On oxides and fluorides with a U it was mostly too low, and came within a quarter of the measured ordering temperature for 7 of 9 in our first test but only 1 of 11 in a second, where it gave 0.1 to 2 times the measured one, and it was far too high for a ferromagnetic iodide."}, "notes": ["These values belong to the calculated collinear order, which may well not be the real one, and another order would have others.", "The couplings are from the energies of collinear orders, with the relaxed crystal held. 10 runs were made, in cells of up to 32 atoms. The k-meshes have 16 to 36 points.", "The model leaves out anisotropy, which can hold a collinear order against a small gain.", "The Curie–Weiss temperature is much rougher than an ordering temperature, and can have the wrong sign where couplings compete.", "A coupling's neighbours are the number of such pairs that an atom of its first site has, on average.", "With the same couplings, quantum spins S would have mean-field and Curie–Weiss temperatures (S + 1)/S times as large as these classical ones.", "With a U the couplings and magnons may still be too strong. Classical spins order too low, which can hide that in the temperature.", "The remaining notes are on the crystal's structure and ground state.", "In our tests on five chlorides and bromides, the gap in r²SCAN with a U was up to 1.5 eV too narrow. We have tested no fluoride, whose gap may be several eV too narrow.", "r²SCAN+U can choose the wrong magnetic order, or give one to a crystal that really has none."], "caution": "Some of these results are doubtful; see the notes after them.", "values": {"neel_temperature_K": null, "mean_field_temperature_K": null, "curie_weiss_temperature_K": -5.7, "model_keeps_the_order": false, "magnon_bandwidth_meV": null, "mean_spins_with_what_they_induce_μB": {"Cr": 3.0}, "chief_couplings": [{"pair": "Cr–Cr", "distance_Å": 5.77, "neighbours": 12, "spins": "67% opposed", "J_meV": -0.11}, {"pair": "Cr–Cr", "distance_Å": 8.15, "neighbours": 6, "spins": "parallel", "J_meV": -0.03}]}, "structure": {"cell": {"a": 8.153}, "sites": [["Y", "4a", 0, 0, 0], ["Cr", "4b", 0.5, 0.5, 0.5], ["F", "24e", 0.266, 0, 0]], "relaxed_in": "r²SCAN+U (U = 1 eV on Cr)", "starting_structure": "a calculated one, made by putting other elements into a structure from the Materials Project or the Crystallography Open Database and relaxing it with the learned potential PET-OMat"}, "ground_state": {"method": "r²SCAN+U", "program": "dft", "energy_above_hull_meV_per_atom": 47, "magnetic_order": "antiferromagnetic"}, "notes_on_the_results": {"notes": ["They are fitted to E = −Σ J e·e over pairs of unit vectors, so a positive J favours parallel spins. There are 2 couplings, out to 8.2 Å, which take in those of longer bonds. The fit misses the energies by 0.00 meV per spin, where those energies span 0.92 meV per spin. One of the orders lies 0.06 meV per spin below the calculated order.", "All of one atom's couplings add up to: Cr +0.26 meV. In such a sum each counts as positive where it favours this order. In the model, parallel spins lie 0.86 meV per spin above this order, with the structure held.", "Cooled in UppASD, the model ends in another collinear order, 0.06 meV per spin below this order. That gain is 30.7% of the cooled state's energy. In that state the Cr–Cr pairs at 5.77 Å that are opposed in this order have a mean cosine of −0.50, and the Cr–Cr pairs at 5.77 Å that are parallel in this order have a mean cosine of 0.00.", "In a classical Monte Carlo (UppASD) the cooled state orders at 0.52 K, against 1.4 K in mean field. Since that state isn't the collinear order that was calculated, neither of its temperatures is given as a value."]}, "run_times": {"this_property": ["r²SCAN+U single point, 8 runs (spin-polarised): from 9 s (16 atoms, 32 k-points) to 39 s (32 atoms, 16 k-points) on 4 vCPUs (AMD EPYC), summing to 2.3 min.", "r²SCAN+U single point, 2 runs (32 atoms, 16 k-points, spin-polarised): 10 to 13 s each on 16 vCPUs (AMD EPYC).", "UppASD, classical Heisenberg Monte Carlo temperature scan with the model's ground state (2 spins and 18 couplings per cell, supercells of some thousands of spins): 55 s on 16 vCPUs (AMD EPYC).", "Together these used 30 vCPU-minutes."]}}